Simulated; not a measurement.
{"formula": "SrPt4Ga2", "space_group": "P4_2/mnm", "property": "plasma frequency and Fermi velocity", "method": {"name": "r²SCAN", "program": "The DFT code and BoltzTraP2 26.3.1", "known_error": "In our tests on 28 metals, its plasma frequencies missed the measured ones by 13% in the median and were mostly too high, most of all in the magnets Fe and FeSn, at 1.7 and 2.6 times the measured."}, "notes": ["BoltzTraP2 interpolated the bands from 96 irreducible k-points. The sums over the Fermi surface are at 300 K, without spin–orbit coupling. The plasma frequency is Drude's, unscreened. All electrons are taken to have one mean free path λ, which isn't calculated. Correlations that make electrons heavier are left out."], "values": {"plasma_frequency_eV": 4.75, "rms_fermi_velocity_1e5_m_per_s": 6.42, "resistivity_times_mean_free_path_1e-16_ohm_m2": 14.7, "lowest_plasma_frequency_eV": 3.46, "highest_plasma_frequency_eV": 6.62, "resistivity_times_mean_free_path_along_best_axis_1e-16_ohm_m2": 7.84, "resistivity_times_mean_free_path_along_worst_axis_1e-16_ohm_m2": 26.0}, "structure": {"cell": {"a": 7.866, "c": 4.005}, "sites": [["Sr", "2a", 0, 0, 0], ["Pt", "8i", 0.1627, 0.5826, 0], ["Ga", "4f", 0.2741, 0.2741, 0]], "relaxed_in": "r²SCAN", "starting_structure": "a calculated one from the Alexandria database"}, "ground_state": {"method": "r²SCAN", "program": "dft", "energy_above_hull_meV_per_atom": 38, "magnetic_order": "none"}, "notes_on_the_results": {"notes": ["The plasma frequency is 3.46 eV in the ab plane and 6.62 along c, with a root mean square of 4.75. On their own k-mesh, these sums have 0.37 states per eV and atom at the Fermi level.", "The resistivity times λ is 26.0 × 10⁻¹⁶ Ω m² in the ab plane and 7.84 along c, with a harmonic mean of 14.7."]}, "run_times": {"this_property": ["r²SCAN single point with band energies (14 atoms, 180 k-points, bands at 42 k-points): 22 s on 4 vCPUs (AMD EPYC).", "r²SCAN single point with band energies, 2 runs (14 atoms, 180 k-points): 13 s (bands at 96 k-points) and 24 s (bands at 320 k-points) on 16 vCPUs (AMD EPYC).", "BoltzTraP2, band interpolation and Boltzmann transport, 2 runs (14 atoms, 7 bands): 5 s (42 irreducible k-points) and 5 s (96 irreducible k-points) on 4 vCPUs (AMD EPYC).", "Together these used 12 vCPU-minutes."]}}